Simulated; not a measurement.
{"formula": "Ti2Rh5ZnB2", "space_group": "P4/mbm", "property": "orbital make-up of the electronic states", "method": {"name": "r²SCAN, with Löwdin's projections of the states", "program": "our DFT code", "known_error": "In our tests on 61 crystals, our DFT code and VASP agreed within 0.05 eV on a centre and 1 point on a share nine times in ten, but another choice of orbitals often changes a share by 10 to 60% of itself, and typically moves a centre by 0.1 eV, or by 0.3 for an early metal's d and 0.7 for a metal's p."}, "notes": ["Our DFT code projects the states on free atoms' orbitals, made orthogonal by Löwdin's method, and our own script averages over energy, so counts and shares are approximate.", "A shell's centre is the mean energy of the middle 80% of its filled states, over all its element's atoms, and its marks are the means around their 10% and 90% points. Its count includes its share of the bonds, so a formally empty shell has one too.", "In our tests against measurement (in arXiv:1505.05245 and arXiv:2007.11150), r²SCAN put the d states of Zn and Cd 1.6 to 3.2 eV too high.", "Energies are from the Fermi level, and states are counted down to −12 eV, or −17 for Ti 3d, Zn 3d and B 2p. A shell may have gaps between its marks, so its centre is a mean and needn't be a level. Weight in a distant band can pull a mark far out, and the centre too.", "Densities of states are of both spins, and are converged to about 5%, except beside narrow peaks and in dips. Those at the Fermi level are averaged over about 0.1 eV, so beside a steep edge they take in its tail.", "The rest of the states lies in shells that aren't named, such as most elements' outer s, or in no orbital, as between the atoms. Most metals' empty p shells aren't projected on, so their neighbours' counts and shares take in part of that weight."], "caution": "The crystal's structure or ground state is in some doubt; see the notes after the results.", "structure": {"cell": {"a": 9.127, "c": 2.997}, "sites": [["Ti", "4g", 0.1753, 0.6753, 0], ["Rh", "2c", 0, 0.5, 0.5], ["Rh", "8j", 0.0718, 0.2154, 0.5], ["Zn", "2a", 0, 0, 0], ["B", "4g", 0.3734, 0.8734, 0]], "relaxed_in": "r²SCAN", "starting_structure": "a calculated one from the Alexandria database"}, "values": {"filled_shells": {"Ti 3d": {"electrons_per_atom": 2.7, "centre_eV": -2.54, "lower_mark_eV": -5.5, "upper_mark_eV": -0.4}, "Rh 4d": {"electrons_per_atom": 8.3, "centre_eV": -3.52, "lower_mark_eV": -6.2, "upper_mark_eV": -1.5}, "Zn 3d": {"electrons_per_atom": 10.0, "centre_eV": -7.35, "lower_mark_eV": -7.6, "upper_mark_eV": -6.3}, "B 2p": {"electrons_per_atom": 2.5, "centre_eV": -4.91, "lower_mark_eV": -7.0, "upper_mark_eV": -1.6}}, "states_at_the_fermi_level_per_eV_per_atom": 0.24, "mean_states_per_eV_per_atom_in_ranges_from_the_fermi_level": {"−1.5 to 0 eV": 0.44, "−0.3 to 0 eV": 0.29, "0 to 0.3 eV": 0.42, "0 to 1.5 eV": 0.87}, "shares_at_the_fermi_level_percent": {"Rh 4d": 48, "Ti 3d": 40, "B 2p": 6, "the rest": 6}, "states_at_the_fermi_level_per_eV_per_atom_of_its_element": {"Ti 3d": 0.48, "Rh 4d": 0.23, "Zn 3d": 0.004, "B 2p": 0.074}}, "ground_state": {"method": "r²SCAN", "program": "our DFT code", "energy_above_hull_meV_per_atom": 11, "magnetic_order": "antiferromagnetic", "kind_of_order_is_decided_in_this_method": false}, "notes_on_the_results": {"notes": ["Within 1.5 eV of the Fermi level the density of states, per eV and atom and averaged over about 0.1 eV, is highest (1.31) at +0.75 eV. Within 1.5 eV of the Fermi level it is lowest (0.24) at the Fermi level.", "The remaining notes are on the crystal's structure and ground state.", "The magnetic order is undecided, since the lowest states are too close to rank with confidence. DFT often gives a metal weak moments that the real one lacks, so this one's may not be real."]}, "run_times": {"this_property": ["Our DFT code, r²SCAN single point with density of states (40 atoms, 108 k-points, 550-point k-mesh for the density of states, spin-polarised): 2.6 min on 16 vCPUs (AMD EPYC)."]}}